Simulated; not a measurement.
{"formula": "PdZrF6", "space_group": "P-31c", "property": "band gap and magnetic moments under pressure", "method": {"name": "r²SCAN, from cells of slightly less and more volume with the shape and atoms relaxed, at 0 K", "program": "dft", "known_error": "In our tests of r²SCAN on nine mostly stiff crystals without moments, the gap's dE/d ln V was on average 1.0 eV from the measured one and its dE/dP 7 meV per GPa, though a soft crystal's error per GPa can be many times that, and those tests say nothing of a magnet's slopes."}, "notes": ["The remaining notes are on the crystal's structure and ground state.", "r²SCAN can choose the wrong magnetic order, or give one to a crystal that really has none."], "caution": "Some of these results are doubtful; see the notes after them.", "structure": {"cell": {"a": 5.169, "c": 10.053}, "sites": [["Pd", "2c", "1/3", "2/3", 0.25], ["Zr", "2b", 0, 0, 0], ["F", "12i", 0.0135, 0.3226, 0.1181]], "relaxed_in": "r²SCAN", "starting_structure": "a calculated one from the Alexandria database"}, "values": {"gap_slope_with_pressure_meV_per_GPa": -8.3, "gap_slope_with_log_volume_eV": 0.26, "least_direct_gap_slope_with_log_volume_eV": 0.26, "log_moment_slope_with_log_volume": -0.02, "hydrostatic_bulk_modulus_GPa": 30.9}, "ground_state": {"method": "r²SCAN", "program": "dft", "energy_above_hull_meV_per_atom": 47, "band_gap_eV": 2.55, "magnetic_order": "antiferromagnetic"}, "notes_on_the_results": {"notes": ["With 2% less and more volume (steps of 0.02 in ln V), and the shape and atoms relaxed, in the same magnetic order, the pressure changes by +0.66 and −0.57 GPa, which is a bulk modulus of 30.9 GPa. Each 1% of volume changes a by 0.49% and c by 0.02%.", "The r²SCAN gap changes by −5 meV when squeezed and by +5 meV when stretched, so dE/d ln V is 0.26 eV and dE/dP is −8.3 meV per GPa.", "The gap stays direct, so the least direct gap has nearly the same slope.", "The integral of the spin density's size, which is 0.26 μB per atom, changes by +0.04% when squeezed and by −0.05% when stretched, so d ln m/d ln V is −0.02.", "A slope of under 1 eV in the volume is within the method's error, so even its sign is unsure.", "The remaining notes are on the crystal's structure and ground state.", "Another structure of this formula, one from the Materials Project in space group R-3, lies 7 meV per atom below the crystal.", "Without a U, the gap in r²SCAN of a compound with moments on an open d shell can be several times too narrow."]}, "run_times": {"this_property": ["r²SCAN relaxation in a fixed cell, 7 runs (32 atoms, 90 k-points, spin-polarised): from 67 s (3 steps) to 3.5 min (5 steps) on 16 vCPUs (Intel Xeon), summing to 16 min.", "r²SCAN single point with band energies, 3 runs (32 atoms, 90 k-points, bands at 67 k-points, spin-polarised): 70 to 72 s each on 16 vCPUs (Intel Xeon), summing to 3.5 min.", "Together these used 5.3 vCPU-hours."]}}